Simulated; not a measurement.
{"formula": "Ni3P", "space_group": "I-4", "property": "lattice thermal conductivity", "of": {"temperature_K": 300}, "method": {"name": "the phonons' Boltzmann equation with three-phonon, four-phonon and isotope scattering but none by electrons, and wave-like tunnelling between branches, on forces from r²SCAN", "program": "The DFT code, phono3py 4.13 and FourPhonon 1.3, with our own scripts for the force constants", "known_error": "In our test on six metals, against the lattice's part in published calculations that have the electrons' scattering, three came within 15% and three were about 2 to 4 times too high, and four carbides and nitrides that we checked for their high values were 4 to 9 times too high."}, "notes": ["The conductivity is a mean over directions, for the perfect lattice as it is at 0 K, whether or not that survives to this temperature.", "The force constants were fitted to the forces in 86 randomly displaced supercells, without the long-range forces of Born charges, which need a gap.", "In r²SCAN the crystal has no gap, or one of under 0.1 eV. Heat that electrons carry, which is most of a good metal's, is left out, and so is their scattering of phonons. In our test, InAs, InSb and black phosphorus, whose calculated gaps are under 0.1 eV, came within 13% of their measured conductivities. Cu, TiC and θ-TaN came within 15% of the lattice's part in published calculations that have that scattering, but W was 4 times as high. Al was about 2 to 3.5 times as high as published even without it. TiN, HfN, TaC and NbC, which were checked for their high values, were 4 to 9 times as high as published lattice parts.", "The strongest bonds set the cubic forces' share, which says little of a loosely held atom.", "The carriers' medians are weighted by the heat that each mode carries, and that of the free path needn't be the product of the other two. These medians follow whichever modes still carry the heat, so more scattering can raise them.", "Branches are counted from the lowest at each wavevector.", "The phonons' mesh has 450 wavevectors, and a listed mode's share of the heat is that of all its equivalent wavevectors together. The modes nearest Γ also stand for the longer waves that the mesh misses, so their shares, and those of the lowest frequencies, depend on the mesh.", "Tunnelling between branches is in the conductivity, and is left out of the shares of the heat and of the medians. Tunnelling isn't calculated again for any figure in grains, with one isotope or without four-phonon scattering.", "The grains' walls are taken to scatter every phonon.", "The heat capacity and the diffusivity too are the vibrations' alone.", "The supercells' electrons are smeared by 0.2 eV, which weakens any anomaly that comes from the Fermi surface.", "Wavevectors q are in the reciprocal axes of the conventional cell."], "structure": {"cell": {"a": 8.866, "c": 4.328}, "sites": [["Ni", "8g", 0.0327, 0.1344, 0.2264], ["Ni", "8g", 0.0768, 0.6118, 0.0084], ["Ni", "8g", 0.1675, 0.7204, 0.4953], ["P", "8g", 0.0487, 0.2149, 0.7309]], "relaxed_in": "r²SCAN", "starting_structure": "a measured one from the Crystallography Open Database"}, "values": {"conductivity_W_per_m_K": 2.9, "conductivity_by_axis_W_per_m_K": {"a": 2.9, "b": 2.9, "c": 2.9}, "isotopically_pure_conductivity_W_per_m_K": 2.9, "conductivity_in_100_nm_grains_W_per_m_K": 2.3, "lattice_thermal_diffusivity_mm2_per_s": 0.84, "isochoric_heat_capacity_MJ_per_m3_K": 3.48, "heat_carriers": {"median_free_path_nm": 22, "median_speed_km_per_s": 2.6, "median_lifetime_ps": 6.6, "percent_of_heat_capacity_that_carries_half_the_heat": 0.46}, "frequency_below_which_heat_is_carried_cm-1": {"50%": 64, "90%": 123}, "percent_of_heat_by_frequency_cm-1": {"0 to 40": 20, "40 to 60": 28, "60 to 80": 22, "80 to 100": 13, "100 to 120": 5, "120 to 140": 3, "140 to 160": 2, "160 to 180": 1, "over 180": 4}, "percent_of_heat_by_branch": {"1": 23, "2": 25, "3": 33, "4": 4, "5": 3, "6": 1, "7 to 48": 11}, "modes_that_carry_the_most_heat": [{"branch": 3, "at": "q = (1/5, 0, 0)", "equivalent_wavevectors": 4, "frequency_cm-1": 44, "speed_km_per_s": 5.7, "lifetime_ps": 22, "percent_of_heat": 10.5}, {"branch": 3, "at": "q = (1/5, 0, 1/9)", "equivalent_wavevectors": 8, "frequency_cm-1": 67, "speed_km_per_s": 5.4, "lifetime_ps": 8.9, "percent_of_heat": 6.9}, {"branch": 3, "at": "q = (1/5, 1/5, 1/9)", "equivalent_wavevectors": 8, "frequency_cm-1": 81, "speed_km_per_s": 4.8, "lifetime_ps": 6.6, "percent_of_heat": 3.6}, {"branch": 3, "at": "q = (1/5, 1/5, 0)", "equivalent_wavevectors": 4, "frequency_cm-1": 65, "speed_km_per_s": 5.7, "lifetime_ps": 8.6, "percent_of_heat": 3.5}, {"branch": 3, "at": "q = (0, 0, 1/9)", "equivalent_wavevectors": 2, "frequency_cm-1": 51, "speed_km_per_s": 5.7, "lifetime_ps": 13, "percent_of_heat": 3.5}, {"branch": 1, "at": "q = (1/5, 0, 0)", "equivalent_wavevectors": 4, "frequency_cm-1": 22, "speed_km_per_s": 2.9, "lifetime_ps": 29, "percent_of_heat": 3.4}, {"branch": 2, "at": "q = (1/5, 0, 1/9)", "equivalent_wavevectors": 8, "frequency_cm-1": 34, "speed_km_per_s": 2.9, "lifetime_ps": 11, "percent_of_heat": 2.6}, {"branch": 2, "at": "q = (1/5, 0, 0)", "equivalent_wavevectors": 4, "frequency_cm-1": 24, "speed_km_per_s": 3.1, "lifetime_ps": 18, "percent_of_heat": 2.5}], "heat_capacity_weighted_anharmonic_linewidth_percent_of_frequency": 2.2, "cubic_forces_at_classical_thermal_displacements_percent_of_harmonic": 20, "four_phonon_percent_of_heat_carrying_phonons_scattering": 6, "tunnelling_percent_of_conductivity": 12}, "ground_state": {"method": "r²SCAN", "program": "dft", "energy_above_hull_meV_per_atom": 0, "magnetic_order": "none"}, "notes_on_the_results": {"notes": ["The conductivity would be 6% higher without four-phonon scattering, and unchanged in the relaxation-time approximation.", "Our own correction for the longest sound waves, which phono3py's mesh samples poorly, gives 16% of the conductivity.", "A separate calculation of its harmonic spectrum, by frozen waves, found no imaginary mode at its own wavevectors."]}, "run_times": {"this_property": ["Drawing of randomly displaced supercells: 2 s on 4 vCPUs (AMD EPYC).", "r²SCAN single point, 90 runs: from 25 s (48 atoms, 3×3×3 k-mesh) to 2.9 min (80 atoms, 4×4×4 k-mesh) on 16 vCPUs (AMD EPYC), summing to 89 min.", "phono3py and FourPhonon, phonon Boltzmann transport with three-phonon scattering and randomly sampled four-phonon processes, after a fit of force constants to given forces (16 atoms, 450 three-phonon q-points): 3.4 min on 16 vCPUs (AMD EPYC).", "Together these used 25 vCPU-hours."]}}